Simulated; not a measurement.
{"formula": "BaSrZn2O2Te2", "space_group": "P3m1", "property": "band gap under pressure", "method": {"name": "r²SCAN, from cells of slightly less and more volume with the shape and atoms relaxed, at 0 K", "program": "dft", "known_error": "In our tests of r²SCAN on nine mostly stiff crystals without moments, the gap's dE/d ln V was on average 1.0 eV from the measured one and its dE/dP 7 meV per GPa, though a soft crystal's error per GPa can be many times that."}, "notes": ["The slopes leave out spin–orbit coupling, which can change them.", "The remaining notes are on the crystal's structure and ground state.", "The gap in r²SCAN is typically 20 to 30% too narrow, by our tests.", "With spin–orbit coupling a gap in r²SCAN is usually too narrow, so it needn't be nearer the real one than the gap without."], "structure": {"cell": {"a": 4.253, "c": 12.599}, "sites": [["Ba", "1a", 0, 0, 0], ["Sr", "1b", "1/3", "2/3", 0.5003], ["Zn", "1c", "2/3", "1/3", 0.3066], ["Zn", "1c", "2/3", "1/3", 0.7916], ["O", "1c", "2/3", "1/3", 0.4566], ["O", "1c", "2/3", "1/3", 0.942], ["Te", "1a", 0, 0, 0.7074], ["Te", "1b", "1/3", "2/3", 0.222]], "relaxed_in": "r²SCAN", "starting_structure": "a calculated one from the Open Quantum Materials Database"}, "values": {"gap_slope_with_pressure_meV_per_GPa": 88.0, "gap_slope_with_log_volume_eV": -4.26, "least_direct_gap_slope_with_log_volume_eV": -4.26, "hydrostatic_bulk_modulus_GPa": 48.5}, "ground_state": {"method": "r²SCAN", "program": "dft", "energy_above_hull_meV_per_atom": 29, "band_gap_eV": 2.54, "band_gap_with_spin_orbit_eV": 2.29, "magnetic_order": "none"}, "notes_on_the_results": {"notes": ["With 2% less and more volume (steps of 0.02 in ln V), and the shape and atoms relaxed, the pressure changes by +1.02 and −0.92 GPa, which is a bulk modulus of 48.5 GPa. Each 1% of volume changes a by 0.26% and c by 0.47%.", "The r²SCAN gap changes by +85 meV when squeezed and by −85 meV when stretched, so dE/d ln V is −4.26 eV and dE/dP is 88.0 meV per GPa.", "The gap stays direct, so the least direct gap has nearly the same slope."]}, "run_times": {"this_property": ["r²SCAN relaxation in a fixed cell, 5 runs (8 atoms, 225 k-points): from 10 s (2 steps) to 18 s (5 steps) on 16 vCPUs (AMD EPYC), summing to 68 s.", "r²SCAN single point with band energies, 3 runs (8 atoms, bands at 33 k-points): from 15 s (72 k-points) to 15 s (54 k-points) on 4 vCPUs (AMD EPYC), summing to 45 s.", "Together these used 21 vCPU-minutes."]}}